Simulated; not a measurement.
{"formula": "Tl2Ag2HgF6", "space_group": "C2/m", "property": "band gap", "method": {"name": "HSE06, without phonons or spin–orbit coupling, but for the values that name the coupling", "program": "dft", "known_error": "In our tests on 80 compounds of Cu or Ag, HSE06 missed the measured gap by 0.35 eV on average, and was usually too narrow."}, "notes": ["HSE06's band edges were sought on its k-mesh, at points where the ground state's bands lie at or near their edges, and where its own levels pointed to a narrower gap. So a place that symmetry doesn't fix is usually taken from those bands, and is only rough.", "The change that spin–orbit coupling makes to the gap is from HSE06 made self-consistent with it.", "In our tests on five halides of Tl or Pb, HSE06's gap with the coupling was 0.4 to 1.0 eV narrower than the measured one.", "Coordinates of k are in the reciprocal axes of the conventional cell."], "values": {"band_gap_eV": 3.26, "gap_type": "indirect", "valence_top_at": "near k = (1, 0.38, −0.5)", "conduction_bottom_at": "zone-boundary point k = (1, 0, 0)", "least_direct_gap_eV": 3.48, "least_direct_gap_at": "near k = (1.13, 0, −0.15)", "band_gap_with_spin_orbit_eV": 3.2, "least_direct_gap_with_spin_orbit_eV": 3.42}, "structure": {"cell": {"a": 11.861, "b": 6.046, "c": 6.037, "beta": 117.22}, "sites": [["Tl", "4i", 0.252, 0, 0.8285], ["Ag", "4i", 0.4007, 0, 0.5637], ["Hg", "2a", 0, 0, 0], ["F", "4i", 0.2178, 0, 0.2165], ["F", "8j", 0.0653, 0.2572, 0.7975]], "relaxed_in": "r²SCAN", "starting_structure": "a calculated one from the Alexandria database"}, "ground_state": {"method": "r²SCAN", "program": "dft", "energy_above_hull_meV_per_atom": 56, "band_gap_eV": 2.34, "band_gap_with_spin_orbit_eV": 2.29, "magnetic_order": "none"}, "run_times": {"this_property": ["HSE06 single point with band energies, 2 runs (11 atoms): 11 s (24 k-points, bands at 2 k-points) and 16 s (48 k-points, bands at 3 k-points) on 16 vCPUs (Intel Xeon).", "HSE06+SOC single point with band energies (11 atoms, 24 k-points, bands at 2 k-points): 2.0 min on 16 vCPUs (Intel Xeon).", "Together these used 39 vCPU-minutes."]}}